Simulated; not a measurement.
{"formula": "TiB", "space_group": "Pnma", "property": "relaxed structure and ground state", "method": {"name": "r²SCAN+rVV10", "program": "dft", "in_general": "The crystal is relaxed with density functional theory in a plane-wave PAW code, using r²SCAN+rVV10, with spin. That is r²SCAN, a meta-GGA functional, with the nonlocal rVV10 term for dispersion forces. DFT starts from a learned potential's guess (PET-MAD or PET-OMat) where that lies near the starting structure, and from the starting structure too where the guess goes far. A few collinear magnetic orders are tried wherever a moment survives, and the relaxation keeps the starting symmetry unless such an order lowers it. All this is at 0 K, for perfectly ordered crystals, without zero-point energy, spin–orbit coupling or a Hubbard U."}, "values": {"volume_Å3_per_atom": 10.55, "density_g_per_cm3": 4.62, "formation_energy_eV_per_atom": -0.908, "cohesive_energy_eV_per_atom": 6.52, "band_gap_eV": 0.0, "magnetic_order": "none"}, "structure": {"cell": {"a": 6.092, "b": 3.044, "c": 4.549}, "sites": [["Ti", "4c", 0.1776, 0.25, 0.1224], ["B", "4c", 0.0302, 0.25, 0.6]], "relaxed_in": "r²SCAN+rVV10", "starting_structure": "a measured one from the Crystallography Open Database", "before_relaxation": {"space_group": "Pnma", "cell": {"a": 6.12, "b": 3.06, "c": 4.56}, "sites": [["Ti", "4c", 0.177, 0.25, 0.123], ["B", "4c", 0.029, 0.25, 0.603]]}}, "measured": ["Measured at an unlisted temperature: a = 6.120 Å, b = 3.060 Å and c = 4.560 Å (Wyckoff, Crystal Structures, volume 1, 1963; COD 9008946). The relaxed volume is 1.2% smaller. In the measured cell, the relaxed fractional coordinates put every atom within 0.02 Å of its measured place."], "notes_on_the_results": {"notes": ["Relaxed TiB: space group Pnma, 8 atoms in the primitive cell, 10.55 Å³ per atom, 4.62 g/cm³", "Neighbours: Ti has 7 B at 2.34 to 2.54 Å and 10 Ti at 2.87 to 3.26 Å. B has 2 B at 1.81 Å (114° apart) and 7 Ti at 2.34 to 2.54 Å.", "Formation energy: −0.908 eV per atom, from ω-Ti (space group P6/mmm, lower in r²SCAN+rVV10 than its usual form) and α-rhombohedral B (space group R-3m).", "Cohesive energy: 6.52 eV per atom, from free atoms. The elements' own are Ti 4.92, B 6.30. The calculated values leave out spin–orbit coupling.", "Magnetism: no moments. No lower state came from starting with parallel spins.", "Band gap (r²SCAN+rVV10): none, so it is a metal. The density of states at the Fermi level, averaged over about 0.1 eV, is 0.45 per eV per atom."]}, "run_times": {"this_calculation": ["r²SCAN+rVV10 single point, 5 runs (8 atoms): from 4 s (360 k-points, light settings) to 7 s (1,008 k-points) on 4 vCPUs (AMD EPYC), summing to 29 s.", "r²SCAN+rVV10 relaxation (8 atoms, 432 k-points, 9 steps): 6 s on 16 vCPUs (AMD EPYC).", "r²SCAN+rVV10 single point with band energies (8 atoms, 540 k-points, bands at 420 k-points): 11 s on 16 vCPUs (AMD EPYC).", "Together these used 6.5 vCPU-minutes."]}}